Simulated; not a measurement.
{"formula": "VOF2", "space_group": "P1", "property": "Bader charges", "method": {"name": "r²SCAN+U (U = 1 eV on V), with Bader's analysis of the density", "program": "our DFT code", "known_error": "In our tests on over 100 crystals, our DFT code's and VASP's mean charges of an element differed by 0.01 e in the median, and by about 0.3 e at most, in perchlorates, where our DFT code's match a calculation with all the electrons."}, "notes": ["A Bader charge is not an oxidation state: in a salt it's usually smaller, and in an alloy it also counts how the atoms share the space.", "Our own script averages the atoms' charges, and gives any maximum of the density on a bond between two like atoms of a non-metal or metalloid to those atoms.", "The remaining notes are on the crystal's structure and ground state.", "In our tests on five chlorides and bromides, the gap in r²SCAN with a U was up to 1.5 eV too narrow. We have tested no fluoride, whose gap may be several eV too narrow.", "r²SCAN+U can choose the wrong magnetic order, or give one to a crystal that really has none.", "A U can give moments to a compound with one d electron that really has none, as it does the metal SrVO₃, and VO₂, whose ions really pair."], "caution": "The crystal's structure or ground state is in some doubt; see the notes after the results.", "structure": {"cell": {"a": 5.104, "b": 5.108, "c": 13.165, "alpha": 89.69, "beta": 90.08, "gamma": 60.35}, "sites": [["V", "1a", 0, 0, 0], ["V", "1a", 0.0109, 0.9877, 0.4968], ["V", "1a", 0.3495, 0.3177, 0.8323], ["V", "1a", 0.3905, 0.3148, 0.3308], ["V", "1a", 0.6599, 0.6745, 0.6651], ["V", "1a", 0.6929, 0.6449, 0.1662], ["O", "1a", 0.2735, 0.1088, 0.9049], ["O", "1a", 0.4526, 0.5998, 0.7386], ["O", "1a", 0.6053, 0.4337, 0.2363], ["O", "1a", 0.6828, 0.0971, 0.4019], ["O", "1a", 0.7948, 0.9225, 0.0744], ["O", "1a", 0.9398, 0.78, 0.5713], ["F", "1a", 0.0252, 0.6051, 0.2444], ["F", "1a", 0.0438, 0.4088, 0.7301], ["F", "1a", 0.0839, 0.6987, 0.8978], ["F", "1a", 0.0962, 0.2673, 0.4041], ["F", "1a", 0.2866, 0.6814, 0.4054], ["F", "1a", 0.3538, 0.9582, 0.5727], ["F", "1a", 0.3864, 0.7363, 0.0626], ["F", "1a", 0.4192, 0.0178, 0.234], ["F", "1a", 0.6338, 0.0113, 0.742], ["F", "1a", 0.6872, 0.2877, 0.9105], ["F", "1a", 0.7537, 0.3688, 0.5643], ["F", "1a", 0.9773, 0.3338, 0.0768]], "relaxed_in": "r²SCAN+U (U = 1 eV on V)", "starting_structure": "a calculated one from the Materials Project"}, "values": {"mean_charges_e": {"V": 2.29, "O": -0.88, "F": -0.71}, "mean_basin_volumes_Å3": {"V": 7.1, "O": 14.9, "F": 13.7}}, "ground_state": {"method": "r²SCAN+U", "program": "our DFT code", "energy_above_hull_meV_per_atom": 20, "magnetic_order": "ferrimagnetic"}, "notes_on_the_results": {"notes": ["The remaining notes are on the crystal's structure and ground state.", "The crystal lies 20 meV per atom above another structure of this formula, one from our own calculations in space group Cc."]}, "run_times": {"this_property": ["Our DFT code, r²SCAN+U single point with Bader charges (24 atoms, 160 k-points, spin-polarised): 4.7 min on 16 vCPUs (Intel Xeon)."]}}